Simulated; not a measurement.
{"formula": "Rb4AuICl2", "space_group": "P2/m", "property": "refractive index and optical absorption", "method": {"name": "r²SCAN+rVV10 by independent particles, moved to HSE06's gap, without excitons, local fields, phonons or spin–orbit coupling", "program": "dft", "known_error": "In our tests on 54 crystals with direct gaps over 1.2 eV, it missed the refractive index measured below the gap by 3% on average, while Abbe numbers were about a quarter too high, and absorption near the edge was often only half the measured."}, "notes": ["If p, d or f levels of Au and I form a band edge, spin–orbit coupling mixes them, which can shrink the spread between polarisations.", "The onsets share the error of HSE06's gap. In our tests on 150 semiconductors to which it gave 1 to 4 eV, HSE06 missed the measured gap by 0.3 eV on average, and was up to about 1 eV too narrow in ionic ones.", "Coordinates of k are in the reciprocal axes of the conventional cell.", "The remaining notes are on the crystal's structure and ground state.", "In our tests on compounds of Rh, Ir, Pd, Pt or Au with oxygen or a halogen, the gap in r²SCAN+rVV10 was typically 30 to 50% narrower than HSE06's, which may itself be too wide."], "caution": "Some of these results are doubtful; see the notes after them.", "structure": {"cell": {"a": 8.305, "b": 4.797, "c": 8.421, "beta": 109.22}, "sites": [["Rb", "2m", 0.2348, 0, 0.7245], ["Rb", "2n", 0.2501, 0.5, 0.27], ["Au", "1a", 0, 0, 0], ["I", "1e", 0.5, 0.5, 0], ["Cl", "1f", 0, 0.5, 0.5], ["Cl", "1g", 0.5, 0, 0.5]], "relaxed_in": "r²SCAN+rVV10", "starting_structure": "a calculated one from the Alexandria database"}, "values": {"refractive_index_at_long_wavelengths": 1.75, "electronic_permittivity": 3.08, "refractive_index_at_589_nm": 1.82, "refractive_index_at_589_nm_by_polarisation": {"perpendicular to the ab plane": 1.81, "along a": 1.82, "along b": 1.83}, "birefringence_at_long_wavelengths": 0.008, "birefringence_at_589_nm": 0.018, "abbe_number": 16, "onset_of_direct_absorption_at_1_per_μm_eV": 3.83, "onset_above_band_gap_eV": 0.01, "onset_of_direct_absorption_at_10_per_μm_eV": 4.07, "direct_absorption_at_589_nm_per_μm": 0, "efficiency_of_an_ideal_solar_cell_0.5_μm_thick_by_direct_absorption_percent": 0.2}, "ground_state": {"method": "r²SCAN+rVV10", "program": "dft", "energy_above_hull_meV_per_atom": 45, "magnetic_order": "none"}, "notes_on_the_results": {"notes": ["Every transition is moved up by 0.26 eV, which makes the least direct gap 3.83 eV, as in HSE06. That is also its band gap, to within 0.02 eV.", "The transition across r²SCAN+rVV10's least direct gap, at the zone-boundary point k = (0, 0.5, 0), is allowed: its Kane energy 2|p|²/m is 2.59 eV, as a mean over polarisations.", "Some polarisation reaches 1 per μm at 3.83 eV, and at 4.22 eV all of them do, a spread of 0.39 eV. The first polarisation lies along b and the last at 12° from c, 90° apart.", "Up to 11 eV, the mean ε₂, smoothed by 0.1 eV, has peaks of 4.2 at 4.9 eV, 2.1 at 6.8 eV, 2.2 at 7.6 eV and 3.0 at 9.5 eV.", "Spin–orbit coupling, which is left out, narrows the least direct gap by 0.07 eV, and may move the onsets by as much."]}, "run_times": {"this_property": ["HSE06 single point with band energies (8 atoms, 16 k-points, bands at 2 k-points): 10 s on 16 vCPUs (Intel Xeon).", "r²SCAN+rVV10 single point with independent-particle optics (8 atoms, 54 k-points, 97 bands, k·p interpolation between the k-points): 43 s on 4 vCPUs (Intel Xeon).", "r²SCAN+rVV10 single point with independent-particle optics (8 atoms, 54 k-points, 1 k-point for the optics, 25 empty bands): 26 s on 4 vCPUs (Intel Xeon).", "Together these used 7.3 vCPU-minutes."]}}